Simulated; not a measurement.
{"formula": "Y3Al5O12", "space_group": "Ia-3d", "property": "relaxed structure and ground state", "method": {"name": "rev-vdW-DF2", "program": "VASP 6.6.1", "in_general": "The crystal is relaxed with density functional theory in VASP, a plane-wave PAW code, using rev-vdW-DF2, a nonlocal van der Waals functional, with spin. DFT starts from a learned potential's guess (PET-MAD or PET-OMat) where that lies near the starting structure, and from the starting structure too where the guess goes far. A few collinear magnetic orders are tried wherever a moment survives, and the relaxation keeps the starting symmetry unless such an order lowers it. All this is at 0 K, for perfectly ordered crystals, without zero-point energy, spin–orbit coupling or a Hubbard U. VASP gives the energies, forces and stresses, and our own optimiser moves the atoms and the cell, with the stress corrected for the finite cutoff."}, "values": {"volume_Å3_per_atom": 10.94, "density_g_per_cm3": 4.5, "formation_energy_eV_per_atom": -3.484, "band_gap_eV": 4.55, "least_direct_gap_eV": 4.55, "magnetic_order": "none"}, "structure": {"cell": {"a": 12.052}, "sites": [["Y", "24c", 0.125, 0, 0.25], ["Al", "16a", 0, 0, 0], ["Al", "24d", 0.375, 0, 0.25], ["O", "96h", 0.0304, 0.0511, 0.649]], "relaxed_in": "rev-vdW-DF2", "starting_structure": "a measured one from the Crystallography Open Database", "before_relaxation": {"space_group": "Ia-3d", "cell": {"a": 12}, "sites": [["Y", "24c", 0.125, 0, 0.25], ["Al", "16a", 0, 0, 0], ["Al", "24d", 0.375, 0, 0.25], ["O", "96h", 0.0303, 0.0506, 0.6488]]}}, "measured": ["Measured at an unlisted temperature: a = 12.000 Å (Dobrzycki et al., Inorganic Chemistry, 2004; COD 4312143). The relaxed volume is 1.3% larger. In the measured cell, the relaxed fractional coordinates put every atom within 0.01 Å of its measured place."], "notes_on_the_results": {"notes": ["Relaxed Y₃Al₅O₁₂: space group Ia-3d, 80 atoms in the primitive cell, 10.94 Å³ per atom, 4.50 g/cm³", "Neighbours: Y has 8 O (4 at 2.32 and 4 at 2.44 Å). Al1 has 6 O at 1.93 Å [AlO₆ octahedron, angles 87 to 93°]. Al2 has 4 O at 1.78 Å [AlO₄ tetrahedron, angles 100 to 114°]. O has 2 Al at 1.78 and 1.93 Å (130° apart) and 2 Y at 2.32 and 2.44 Å. The shortest Y–Al distance is 3.01 Å, Al–Al 3.37 Å and Y–Y 3.69 Å.", "Formation energy: −3.484 eV per atom, from hcp Y (space group P6_3/mmc), fcc Al (space group Fm-3m) and O₂ molecules.", "Magnetism: no moments survive from a start with parallel spins.", "Band gap (rev-vdW-DF2): 4.55 eV, direct, at Γ."]}, "run_times": {"this_calculation": ["The learned potential PET-MAD, first guess at the structure, which DFT may not use (80 atoms): 15 s on 4 vCPUs (AMD EPYC).", "VASP, rev-vdW-DF2 single point, 2 runs (80 atoms): 9.0 min (2×2×2 k-mesh, spin-polarised, light settings) and 19 min (3×3×3 k-mesh) on 32 vCPUs (AMD EPYC).", "The learned potential PET-OMat, finite-difference Hessian to precondition DFT's relaxation (80 atoms): 20 s on 4 vCPUs (AMD EPYC).", "VASP, rev-vdW-DF2 relaxation (80 atoms, 2×2×2 k-mesh, 3 steps): 12 min on 32 vCPUs (AMD EPYC).", "VASP, rev-vdW-DF2 single point with band energies (80 atoms, 3×3×3 k-mesh, bands at 10 k-points): 24 min on 32 vCPUs (Intel Xeon).", "Together these used 34 vCPU-hours."]}}